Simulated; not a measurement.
{"formula": "Na2CrZr2Se6", "space_group": "C2/m", "property": "magnetic ground state among collinear orders", "method": {"name": "r²SCAN", "program": "dft", "known_error": "On insulators without a U in our tests, it told rightly whether a magnet has a net moment or is an antiferromagnet in 124 of 135, missed measured ordered moments by 0.4 μB on average, and gave an order to 9 of 22 that really have none. Its competing phases and elements may have used any of our builds. Put on one zero, their energies agreed within 0.13 meV per atom in nine of ten, but about one magnetic run in fifty ended in another state."}, "notes": ["The moments are spins alone, and a site's is that within a sphere whose radius is about 0.4 of its atom's shortest bond.", "A label such as Se1 counts that element's sites, in the structure's order."], "caution": "Some of these results are doubtful; see the notes after them.", "values": {"magnetic_order": "antiferromagnetic", "kind_of_order_is_decided_in_this_method": true, "net_moment_μB_per_formula_unit": 0.0, "site_moments_μB": {"Cr": [3.41, -3.41], "Zr": [0.04, -0.04], "Se1": [0.04, -0.04]}, "list_of_orders": [{"order": "the ground state's order (spins opposed in none of the Cr–Cr pairs at 6.64 Å, all at 6.67 Å and all at 7.35 Å)", "energy_meV_per_magnetic_atom": -2.2}, {"order": "spins opposed in none of the Cr–Cr pairs at 6.64 Å, all at 6.67 Å and none at 7.35 Å", "energy_meV_per_magnetic_atom": -1.7}, {"order": "spins opposed in all of the Cr–Cr pairs at 6.64 Å, half at 6.67 Å and all at 7.35 Å", "energy_meV_per_magnetic_atom": -0.1}, {"order": "parallel spins", "energy_meV_per_magnetic_atom": 0}]}, "structure": {"cell": {"a": 6.637, "b": 11.562, "c": 7.352, "beta": 107.33}, "sites": [["Na", "4g", 0, 0.1645, 0], ["Cr", "2c", 0, 0, 0.5], ["Zr", "4h", 0, 0.3289, 0.5], ["Se", "4i", 0.2532, 0, 0.2906], ["Se", "8j", 0.245, 0.165, 0.7211]], "relaxed_in": "r²SCAN", "starting_structure": "a calculated one from the Alexandria database"}, "ground_state": {"method": "r²SCAN", "program": "dft", "energy_above_hull_meV_per_atom": 16}, "notes_on_the_results": {"notes": ["By their coarse meshes of k-points, the list's energies can be several meV off.", "Spins are parallel out to 6.64 Å, and opposed in all of the Cr–Cr pairs at 6.67 Å and in all at 7.35 Å. With its spins parallel, the net moment is 3.95 μB per formula unit, which counts the spin outside the spheres too.", "This is the lowest state found from six collinear starts. The list's distances and energies, per Cr, are from rougher runs with fewer k-points, on the structure relaxed from parallel spins. With the full k-points, and relaxed only where that promised a gain, this state lies 3.0 meV per Cr below parallel spins. Relaxing this order promised next to no gain, so its structure is the one to which the parallel start relaxed. The list leaves out further states, from +0.6 up.", "Calculated moments can open a gap as narrow as this crystal's in one that is really a metal, as r²SCAN's do in TaSe₂, though a real gap may also be wider."]}}